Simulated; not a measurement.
{"formula": "MgTa2N4", "space_group": "Cmcm", "property": "Bader charges", "method": {"name": "r²SCAN, with Bader's analysis of the density", "program": "our DFT code", "known_error": "In our tests on over 100 crystals, our DFT code's and VASP's mean charges of an element differed by 0.01 e in the median, and by about 0.3 e at most, in perchlorates, where our DFT code's match a calculation with all the electrons."}, "notes": ["A Bader charge is not an oxidation state: in a salt it's usually smaller, and in an alloy it also counts how the atoms share the space.", "Our own script averages the atoms' charges, and gives any maximum of the density on a bond between two like atoms of a non-metal or metalloid to those atoms.", "The values leave out spin–orbit coupling."], "values": {"mean_charges_e": {"Mg": 1.75, "Ta": 2.6, "N": -1.74}, "mean_basin_volumes_Å3": {"Mg": 5.1, "Ta": 9.7, "N": 13.3}}, "structure": {"cell": {"a": 3.017, "b": 9.892, "c": 10.418}, "sites": [["Mg", "4c", 0, 0.1127, 0.25], ["Ta", "8f", 0, 0.3682, 0.0811], ["N", "4a", 0, 0, 0], ["N", "4c", 0, 0.4583, 0.25], ["N", "8f", 0, 0.2631, 0.6142]], "relaxed_in": "r²SCAN", "starting_structure": "a calculated one from the Alexandria database"}, "ground_state": {"method": "r²SCAN", "program": "our DFT code", "energy_above_hull_meV_per_atom": 89, "magnetic_order": "none"}, "notes_on_the_results": {"notes": ["The remaining notes are on the crystal's structure and ground state.", "At its size, the gap in r²SCAN is typically 20 to 40% too narrow, by our tests, and can be under half the real one."]}, "run_times": {"this_property": ["Our DFT code, r²SCAN single point with Bader charges (14 atoms, 240 k-points): 28 s on 4 vCPUs (AMD EPYC)."]}}